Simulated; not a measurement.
{"property": "binding energies and charge levels of a defect pair", "host": "wurtzite GaN", "formula": "GaN", "space_group": "P6_3mc", "defect": "Fe on a site of Ga next to an interstitial H", "symbol": "Fe_Ga–H_i", "method": "The defects' values and the gaps are calculated by DFT, and not measured. The main ones are the hybrid HSE06's, with r²SCAN's beside them where those were obtained. The program is the DFT code, a plane-wave PAW code, at 420 eV, with one mean-value k-point in each supercell. In every functional the cell is held at r²SCAN's lattice, and the host's sites and the distances between them are r²SCAN's. At each charge r²SCAN relaxed many starts in the small cell (sites, bonds made or broken, spins and random moves), and the best of those in the main cell. HSE06 then relaxed the best few at the charges that might be stable, with further starts where a carrier might settle on one atom. Charged cells have Kumagai and Oba's correction (Phys. Rev. B 89, 195205), by our own code, with the static permittivity. Band edges are the perfect crystal's in the same functional, a hybrid's from a coarse mesh plus r²SCAN's change to a fine one, and they aren't shifted to the measured gap. As a check of the size, r²SCAN's lowest structures were relaxed again in the large cell. There is no spin–orbit coupling, dispersion term or vibrational energy. Each run's spin is collinear and fixed. Open shells with no net spin were tried only on dangling bonds in a covalent crystal, or where some moments had turned over by themselves. Holes on separate anions were mostly tried only with parallel spins, so their net spin is undecided.", "known_error": "Against 60 measured levels of pairs, most of them in Si and none a deep one in an oxide, this method's HSE06 missed by 0.09 eV on average and by at most 0.42, so close levels or spins may be in the wrong order, and 14 of the 60 came out metastable or at or beyond a band's edge. Against 18 measured binding energies HSE06 missed by 0.21 eV on average and by at most 0.74, nearly always binding too strongly. Other functionals' values weren't checked against measurements. Levels in wide-gap oxides and nitrides are probably less sure, since they move with the share of exact exchange. The large cell moved about 95% of r²SCAN's levels and bindings by 0.09 eV or less, though it tends to move a layered host's further. Searching 61 defects again, with three times the random moves, found a lower state in HSE06 for 5 of them, by 0.2 to 0.5 eV, and at 7 of 183 stable charges.", "definitions": "The two parts are nearest neighbours of their kinds of site, and an interstitial lies beside its partner or on an atom beside it. A binding energy is the separate parts' energy less the pair's, so it's positive where they attract. At a fixed charge the parts share it in the cheapest way that their counted states allow, which may leave a hole (h⁺) or an electron (e⁻) to the crystal. At a given Fermi level each has its own stable charge, and electrons come and go at that level. A neutral defect is the lowest of its neutral state and its charged ones with their carriers given to the crystal, at the band's edge or self-trapped. Each charge has the lowest sites, shape and spin that were found for it, so a level may join states on unlike sites. Levels are thermodynamic. Stable charges, structures and unlabelled values are HSE06's. A level at or just beyond an edge is of a localised state, and may lie inside the real gap, above all where HSE06's is too narrow. Another functional's values are for the same charges, from its own valence band, and may lie outside its own gap. They're left out where no such state was obtained in it, or its lowest isn't counted. A state isn't counted if a carrier has over 30% of its weight spread on the far half of the atoms, so shallow, hydrogen-like levels are missing, and such a donor or acceptor shows as charged across the gap. Nor is one in which the host breaks down at an extreme charge, by joining its anions with more holes than the parts bring or by further atoms leaving their sites, though most that have a milder charge's shape do count, as do most pairs with v_O at +2. Such states weren't searched in full. A state's energy is its cell's less the perfect cell's, with its electrons exchanged at the valence band's top and no reservoir for its atoms. Its nearest atoms are in Å from its middle. An atom's moment is the spin in its share of the cell, which can be a neighbour's dangling bond's. A small v is a vacancy.", "notes_with_values_in_HSE06_unless_they_name_another_method": [], "band_gap_eV": {"HSE06": 3.2, "r2SCAN": 2.35}, "binding_energies": {"at_fixed_charge": [{"reaction": "Fe_Ga(0) + H_i(+1) → Fe_Ga–H_i(+1)", "binding_eV": {"HSE06": 0.22, "r2SCAN": 0.29, "r2SCAN_in_the_large_cell": 0.3}}, {"reaction": "Fe_Ga(-1) + H_i(+1) → Fe_Ga–H_i(0)", "binding_eV": {"HSE06": 1.58, "r2SCAN": 1.77, "r2SCAN_in_the_large_cell": 1.78}}], "by_fermi_level_in_HSE06": [{"fermi_level": "the valence band's top", "reaction": "Fe_Ga(0) + H_i(+1) → Fe_Ga–H_i(+1)", "binding_eV": {"HSE06": 0.22}}, {"fermi_level": "mid-gap", "reaction": "Fe_Ga(0) + H_i(+1) + e⁻ → Fe_Ga–H_i(0)", "binding_eV": {"HSE06": 0.43}}, {"fermi_level": "the conduction band's bottom", "reaction": "Fe_Ga(-1) + H_i(-1) → Fe_Ga–H_i(0) + 2 e⁻", "binding_eV": {"HSE06": 0.85}}], "between_neutral_defects_in_HSE06": {"binding_eV": {"HSE06": 2.02}, "with_their_carriers_in_the_crystal": ["H_i(+1)"]}}, "stable_charges_in_HSE06": [1, 0], "charge_transition_levels": [{"transition": "(+1/0)", "above_valence_band_eV": {"HSE06": 1.39, "r2SCAN": 1.03, "r2SCAN_in_the_large_cell": 1.03}, "below_conduction_band_in_HSE06_eV": 1.8}], "parts_alone": {"Fe_Ga": {"stable_charges_in_HSE06": [0, -1], "charge_transition_levels": [{"transition": "(0/-1)", "above_valence_band_eV": {"HSE06": 2.75, "r2SCAN": 2.51, "r2SCAN_in_the_large_cell": 2.51}, "below_conduction_band_in_HSE06_eV": 0.45}]}, "H_i": {"stable_charges_in_HSE06": [1, -1], "charge_transition_levels": [{"transition": "(+1/-1)", "above_valence_band_eV": {"HSE06": 2.83, "r2SCAN": 2.22, "r2SCAN_in_the_large_cell": 2.22}, "below_conduction_band_in_HSE06_eV": 0.37}], "levels_of_metastable_charges_between": [{"transition": "(0/-1)", "above_valence_band_eV": {"HSE06": 2.01, "r2SCAN": 1.48}, "below_conduction_band_in_HSE06_eV": 1.18}]}}, "states": [{"method": "HSE06", "charge": 4, "stable_for_fermi_levels_eV": null, "net_spin_μB": 2, "structure": "One Fe lies on a 4-fold site of Ga, with 4 N at 1.76 to 1.79 Å. One H lies between the sites, with 1 N at 1.03 Å. Those two atoms are 2.86 Å apart. Its largest moments, in μB, are 2.30 on Fe.", "energy_eV": {"HSE06": -708.658}, "of_which_Kumagai_Oba_correction_eV": 2.55}, {"method": "HSE06", "charge": 3, "stable_for_fermi_levels_eV": null, "net_spin_μB": 3, "structure": "One Fe lies on a 4-fold site of Ga, with 4 N at 1.88 to 1.91 Å. One H lies between the sites, with 1 N at 1.03 Å. Those two atoms are 2.76 Å apart. Its largest moments, in μB, are 3.61 on Fe and -0.14 on N.", "energy_eV": {"HSE06": -709.785}, "of_which_Kumagai_Oba_correction_eV": 1.405}, {"method": "HSE06", "charge": 2, "stable_for_fermi_levels_eV": null, "net_spin_μB": 4, "structure": "One H lies between the sites, with 1 N at 1.01 Å. One Fe lies 0.91 Å from a 4-fold site of Ga, with 4 N at 1.86 to 2.19 Å, 1 H at 2.06 Å and 3 Ga at 2.65 to 2.67 Å. Those two atoms are 2.06 Å apart. Its largest moments, in μB, are 3.66 on Fe, 0.14 on N and 0.13 on N.", "energy_eV": {"HSE06": -710.801}, "of_which_Kumagai_Oba_correction_eV": 0.67}, {"method": "HSE06", "charge": 1, "stable_for_fermi_levels_eV": [0.0, 1.39], "net_spin_μB": 5, "structure": "One H lies between the sites, with 1 N at 1.01 Å. One Fe lies 0.89 Å from a 4-fold site of Ga, with 4 N at 1.91 to 2.21 Å, 1 H at 2.04 Å and 3 Ga at 2.65 Å. Those two atoms are 2.04 Å apart. Its largest moments, in μB, are 3.98 on Fe, 0.20 on N, 0.20 on N, 0.20 on N and 0.14 on N.", "energy_eV": {"HSE06": -711.209}, "of_which_Kumagai_Oba_correction_eV": 0.191, "nearest_atoms": ["H 0.00 0.00 1.02", "Fe 0.00 0.00 -1.02", "N 0.00 0.00 2.03", "N -1.65 -0.95 -0.82", "N 0.00 1.90 -0.82", "N 1.64 -0.95 -0.82", "N 0.00 0.00 -3.23", "Ga 0.00 1.89 2.51", "Ga 1.64 -0.94 2.51", "Ga -1.64 -0.95 2.51", "Ga 0.00 1.96 -2.80", "Ga 1.70 -0.98 -2.81", "Ga -1.70 -0.98 -2.81"], "next_state_found": {"method": "HSE06", "higher_by_eV": {"HSE06": 0.15}, "net_spin_μB": 5, "structure": "One H lies between the sites, with 1 N at 1.03 Å. One Fe lies on a 4-fold site of Ga, with 4 N at 1.94 to 2.10 Å. Those two atoms are 3.13 Å apart. Its largest moments, in μB, are 4.13 on Fe, 0.19 on N, 0.19 on N and 0.18 on N."}}, {"method": "HSE06", "charge": 0, "stable_for_fermi_levels_eV": [1.39, 3.2], "net_spin_μB": 4, "structure": "One Fe lies 0.64 Å from a 4-fold site of Ga, with 1 H at 1.87 Å and 3 N at 1.93 to 1.94 Å. One H lies between the sites, with 1 N at 1.02 Å. Those two atoms are 1.87 Å apart. Its largest moments, in μB, are 3.55 on Fe, 0.11 on N, 0.11 on N and 0.11 on N.", "energy_eV": {"HSE06": -709.816}, "of_which_Kumagai_Oba_correction_eV": 0, "nearest_atoms": ["Fe -0.76 0.44 0.31", "H 0.76 -0.44 -0.31", "N 1.60 -0.92 -0.64", "N -1.93 -0.82 -0.56", "N -0.25 2.08 -0.56", "N -0.26 0.15 2.16", "Ga 1.39 -0.80 -2.57", "Ga 1.39 -2.70 0.11", "Ga 3.03 0.14 0.11"], "next_state_found": {"method": "HSE06", "higher_by_eV": {"HSE06": 0.15}, "net_spin_μB": 4, "structure": "One Fe lies 0.59 Å from a 4-fold site of Ga, with 1 H at 1.84 Å and 3 N at 1.94 Å. One H lies between the sites, with 1 N at 1.02 Å. Those two atoms are 1.84 Å apart. Its largest moments, in μB, are 3.56 on Fe, 0.11 on N, 0.11 on N and 0.10 on N."}}, {"method": "HSE06", "charge": -1, "stable_for_fermi_levels_eV": null, "net_spin_μB": 3, "structure": "One Fe lies on a 4-fold site of Ga, with 1 H at 1.48 Å and 4 N at 2.00 to 2.10 Å. One H lies between the sites, with 1 Fe at 1.48 Å, 2 Ga at 2.07 to 2.12 Å and 5 N at 2.13 to 2.42 Å. Those two atoms are 1.48 Å apart. Its largest moments, in μB, are 2.95 on Fe and -0.12 on H.", "energy_eV": {"HSE06": -706.004}, "of_which_Kumagai_Oba_correction_eV": 0.143}], "search": {"charges_tried": [-1, 0, 1, 2, 3, 4, 5], "r2SCAN_relaxations_in_the_small_cell": 425, "r2SCAN_relaxations_in_the_main_cell": 56, "HSE06_relaxations": 23}, "host_crystal": {"lattice": "relaxed in r²SCAN", "primitive_cell_Å": ["3.1830 0.0000 0.0000", "-1.5915 2.7566 0.0000", "0.0000 0.0000 5.1833"], "atoms_Å": ["Ga 0.0000 1.8377 0.0001", "Ga 1.5915 0.9189 2.5917", "N 0.0000 1.8377 1.9530", "N 1.5915 0.9189 4.5447"], "static_permittivity_in_r2SCAN_xx_yy_zz": [9.6, 9.6, 10.6], "supercells": {"small": {"atoms": 72, "nearest_image_Å": 9.9}, "main": {"atoms": 156, "nearest_image_Å": 12.6, "matrix": [[3, -1, 1], [-2, -3, 2], [1, -2, -2]], "k_point": [0.23, 0.27, 0.25]}, "large": {"atoms": 312, "nearest_image_Å": 16.4}}}, "run_times": ["search of many r²SCAN relaxations, four at a time, in the small cell, 10 runs (72 to 73 atoms): 1,155 to 2,774 s each on 16 vCPUs (AMD EPYC, Intel Xeon).", "r²SCAN relaxation, in the main cell, 57 runs: 49 to 654 s each on 8 vCPUs (AMD EPYC, Intel Xeon).", "HSE06 band edges, in the primitive cell (4 atoms): 11 s on 32 vCPUs (AMD EPYC).", "r²SCAN band edges, in the primitive cell, 2 runs (4 atoms): 6 to 9 s each on 32 vCPUs (AMD EPYC).", "HSE06 relaxation, in the main cell, 24 runs: 6 to 34 s each on one H100.", "r²SCAN relaxation, in the large cell: 58 s on 32 vCPUs (AMD EPYC).", "r²SCAN relaxation, in the large cell, 2 runs: 8 to 10 s each on one H100."]}